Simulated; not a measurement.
{"formula": "ZnInAlSe4", "space_group": "I-4", "property": "Seebeck coefficient against doping and temperature", "of": {"carriers": "holes"}, "method": {"name": "Boltzmann equation at a constant relaxation time, on HSE06's bands with spin–orbit coupling, as our own script fitted them to its levels and r²SCAN's", "program": "The DFT code and BoltzTraP2 26.3.1", "known_error": "In our only tests with gaps over 1 eV in r²SCAN, on three oxides and TiCoSb, whose gaps reach 2.2 eV, it fell short of all 14 measured coefficients, typically by a third."}, "notes": ["BoltzTraP2 interpolated the bands from 185 k-points that symmetry leaves distinct, and misses further points near the edges by about 1 meV.", "Each mass is that of one parabolic band with as many holes and the same conductivity or Seebeck coefficient.", "The values without an axis are for grains of all orientations side by side.", "While one sign of carrier conducts, the coefficient depends on how the relaxation time changes with energy, and not on its length. The second set of values has scattering in proportion to the density of states, which in doped crystals missed measurements by more, nearly always falling short, and sometimes had the wrong sign.", "Doping only moves the Fermi level in the static crystal's bands, which is crude at 10²¹ per cm³. Phonon drag and polarons are left out, and whether the crystal can be so doped or so heated isn't calculated.", "The remaining notes are on the crystal's structure and ground state.", "The gap in r²SCAN+rVV10 is typically 20 to 30% too narrow, by our tests."], "structure": {"cell": {"a": 5.599, "c": 11.249}, "sites": [["Zn", "2a", 0, 0, 0], ["In", "2c", 0, 0.5, 0.25], ["Al", "2d", 0, 0.5, 0.75], ["Se", "8g", 0.2208, 0.2523, 0.6148]], "relaxed_in": "r²SCAN+rVV10", "starting_structure": "a calculated one from the Alexandria database"}, "values": {"net_doping_per_cm3": [1e+18, 1e+19, 1e+20, 1e+21], "seebeck_coefficient_microvolt_per_K": {"300 K": [480, 295, 155, 63], "600 K": [638, 442, 259, 121], "900 K": [719, 522, 329, 163]}, "seebeck_coefficient_with_scattering_by_density_of_states_microvolt_per_K": {"300 K": [349, 167, 65, 16], "600 K": [500, 306, 142, 43], "900 K": [590, 394, 209, 75]}, "seebeck_coefficient_by_axis_microvolt_per_K": {"a": {"300 K": [473, 289, 154, 66], "600 K": [637, 441, 261, 124], "900 K": [721, 524, 331, 165]}, "c": {"300 K": [498, 310, 158, 58], "600 K": [639, 442, 256, 113], "900 K": [715, 517, 324, 159]}}, "conductivity_over_relaxation_time_1e18_per_ohm_m_s": {"300 K": [0.036, 0.35, 3.1, 27], "600 K": [0.03, 0.3, 2.9, 25], "900 K": [0.027, 0.27, 2.6, 24]}, "conductivity_over_relaxation_time_by_axis_1e18_per_ohm_m_s": {"a": {"300 K": [0.039, 0.38, 3.2, 29], "600 K": [0.032, 0.32, 3.0, 27], "900 K": [0.028, 0.28, 2.8, 25]}, "c": {"300 K": [0.029, 0.29, 2.8, 23], "600 K": [0.026, 0.26, 2.5, 22], "900 K": [0.023, 0.23, 2.3, 20]}}, "fermi_level_below_the_valence_band_top_eV": {"300 K": [-0.07, 0.0, 0.08, 0.24], "600 K": [-0.22, -0.1, 0.03, 0.22], "900 K": [-0.41, -0.23, -0.04, 0.19]}, "conductivity_mass_in_electron_masses": {"300 K": [0.78, 0.81, 0.92, 1.1], "600 K": [0.94, 0.95, 0.98, 1.1], "900 K": [1.1, 1.1, 1.1, 1.2]}, "seebeck_mass_in_electron_masses": {"300 K": [0.9, 0.98, 1.4, 2.2], "600 K": [1.5, 1.6, 1.7, 2.3], "900 K": [1.9, 1.9, 2.0, 2.3]}, "highest_power_factor_over_relaxation_time_1e10_W_per_m_K2_s": {"300 K": 11, "600 K": 37, "900 K": 63}, "doping_at_that_power_factor_per_cm3": {"300 K": 1e+21, "600 K": 1e+21, "900 K": 1e+21}, "seebeck_coefficient_at_that_power_factor_microvolt_per_K": {"300 K": 63, "600 K": 121, "900 K": 163}, "with_a_coefficient_of_at_least_100_microvolt_per_K": {"highest_power_factor_over_relaxation_time_1e10_W_per_m_K2_s": {"300 K": 9.4}, "doping_at_that_power_factor_per_cm3": {"300 K": 3e+20}, "seebeck_coefficient_at_that_power_factor_microvolt_per_K": {"300 K": 101}}, "gap_of_these_bands_eV": 2.22}, "ground_state": {"method": "r²SCAN+rVV10", "program": "dft", "energy_above_hull_meV_per_atom": 1, "magnetic_order": "none"}, "notes_on_the_results": {"notes": ["The bands are r²SCAN's, corrected by a fit to HSE06's own levels at 40 k-points. Near the edges the fit misses a point that is left out of it by about 2 meV, on average.", "The bands have a gap of 2.22 eV, against a gap of 1.79 eV in r²SCAN with spin–orbit coupling.", "Within 0.3 eV of their top, the valence bands have maxima at Γ (one valley) and at Γ (one valley, 0.09 eV lower).", "The highest power factor is sought among the dopings of 10¹⁷ to 10²¹ per cm³ that give the coefficient the carriers' own sign, and leave the Fermi level within 0.5 eV of the gap. At 300, 600 and 900 K it is still rising at one of those limits. At 300 K its coefficient is under 100 μV/K in size, so the carriers' own conduction of heat would leave a poor thermoelectric."]}, "run_times": {"this_property": ["r²SCAN single point, 2 runs (7 atoms): 7 s (4×4×4 k-mesh) and 12 s (245 k-points) on 4 vCPUs (Intel Xeon).", "r²SCAN single point with band energies, 2 runs (7 atoms, 4×4×4 k-mesh): 8 s (bands at 8 k-points) and 14 s (bands at 49 k-points) on 4 vCPUs (Intel Xeon).", "r²SCAN+SOC single point with band energies, 3 runs (7 atoms, 4×4×4 k-mesh): from 19 s (bands at 39 k-points) to 46 s (bands at 130 k-points) on 16 vCPUs (Intel Xeon), summing to 91 s.", "r²SCAN+SOC single point with band energies, 2 runs (7 atoms, 4×4×4 k-mesh): 30 s (bands at 3 k-points) and 30 s (bands at 6 k-points) on 4 vCPUs (Intel Xeon).", "Gaussian-process model of a hybrid's correction to the bands, 3 runs: 1 s each on 4 vCPUs (Intel Xeon), summing to 3 s.", "HSE06+SOC single point with band energies, 2 runs (7 atoms, 3×3×3 k-mesh, light settings): 2.8 min (bands at 19 k-points) and 3.0 min (bands at 15 k-points) on 16 vCPUs (Intel Xeon).", "BoltzTraP2, band interpolation and Boltzmann transport (7 atoms, 10 bands, 185 irreducible k-points): 11 s on 4 vCPUs (Intel Xeon).", "BoltzTraP2, band interpolation and search for valleys (7 atoms, 10 bands, 185 irreducible k-points): 10 s on 4 vCPUs (Intel Xeon).", "Together these used 2.1 vCPU-hours."]}}